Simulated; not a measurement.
{"material": "amorphous SiO₂/largely crystalline HfO₂ with an oxide layer of 75% Zr and 25% Y", "family": "dipole layers between amorphous silica and largely crystalline hafnia", "design": {"dopant": "Y", "codopant": "Zr", "share": 75}, "added_cations_1e14_per_cm2": {"Y": 1.81, "Zr": 5.44}, "method": "Learned potentials made this structure. NEP89 quenched the two films, and PET-MAD relaxed them, and then, with every mass set to 25 u, melted the middle of the stack at 5000 K, held it at 3200 K for 4.5 ps, cooled it to 1400 K in 9 ps and then to 100 K, and relaxed it. r²SCAN at 500 eV (PAW, Γ point, dipole correction) then relaxed it for up to 12 steps, towards 0.12 eV/Å. Atoms tagged 0 stayed where the potentials put them, and those tagged 2 moved as one body. The undoped stacks' and crystalline oxides' values were calculated beforehand in the DFT code, with the same PAW files. A threshold shift is the vacuum step of a blank, which is the same stack with a layer of HfO₂, less this stack's.", "check_against_measurements": "This method missed its check: for six elements, differences between mean shifts were 0.32 V off, where 0.25 was allowed and predicting no change gives 0.44. That supports a large change's direction, and not its size. The other quantities are unchecked. Measured with Y alone, in other stacks: −0.14 V for 0.1 nm of its oxide, and −0.22 V for 0.7 nm (Zheng et al., IEEE Transactions on Electron Devices, 2022). No measured shift was compared for Zr.", "limits": "There is no silicon channel, gate metal or fixed charge, and the layer was put at the interface by hand. The potentials have no explicit long-range electrostatics. PET-MAD's energies favour large dipoles more than r²SCAN's do, so it probably exaggerates differences between layers. The slab's free faces can set its gap. The melt's height is fixed by an assumed volume for each oxide, which the added thickness mostly repeats.", "note": "This is one small glass. Its step scatters from glass to glass by 0.6 to 1.2 V, depending on the layer, so only the mean of many is a prediction. A state's shares are as the DFT code divides it among the atoms, and another division would give other shares.", "zero_of_the_shifts": "The blank only adds HfO₂ to HfO₂, which should shift nothing, yet its vacuum step lies 0.26 ± 0.05 V from that of the stack with no layer, for an unknown cause. So the zero of these shifts is unsure by about that much, and those from the blank were mostly more negative than the measured ones. This layer's mean shift is negative from the blank and positive from the stack with no layer, so the calculation doesn't show which way it moves a threshold.", "threshold_shift_of_all_cells_V": {"mean": -0.12, "standard_error": 0.061, "cells": 127, "mean_from_the_stack_with_no_layer": 0.141}, "r2SCAN": {"vacuum_step_hafnia_less_silica_eV": -1.158, "slab_gap_eV": 4.05, "highest_filled_state_shares": {"Si": 0.0, "O": 0.95, "Hf": 0.05, "Zr": 0.0, "Y": 0.0}, "lowest_empty_state_shares": {"Si": 0.0, "O": 0.35, "Hf": 0.12, "Zr": 0.52, "Y": 0.0}, "threshold_shift_V": -0.247, "largest_force_left_eV_per_angstrom": 0.072, "dopants": {"Y": {"effective_coordination_number": 5.49, "oxygen_bond_angstrom": 2.279, "share_of_its_oxygens_on_Si": 0.44, "share_of_its_oxygens_on_Hf": 0.44}, "Zr": {"effective_coordination_number": 5.0, "oxygen_bond_angstrom": 2.07, "share_of_its_oxygens_on_Si": 0.27, "share_of_its_oxygens_on_Hf": 0.62}}, "Si_O_Si_bridges": 44, "oxygens_on_one_Si": 8, "O_O_bonds": 0}, "structure_from_the_learned_potentials": {"cell_angstrom": [10.5, 10.5, 29.0], "elements": "Si O Si O O Si Si O Si O O O O Si O Si O O O O Si O Si O O Si Si Si O O O O Si O O Si O O O Si O O O Si O Si O O O O O O O Si Si O O O O O O O Si Si Si O Si O O Si O O O Hf O O O Hf Hf O Hf O O O O O O O O O O Hf O O O Hf O O O Hf O O O O O Hf O O O Hf O Hf O Hf Hf O Hf O O O O O Hf Hf O Hf Hf O O O Hf O Hf Hf O O Hf O O O Hf O Hf Hf Zr Zr O O O Zr O Zr O O O O O Zr O O O Y O O O Zr Y", "tags": "00001100011011111111101000011110101011010100110101001100111000000000110012211121221212212221111111212211222122122122121112221111221221122122211111111111111111111111111", "positions_angstrom": [[4.75, 7.036, 8.538], [2.42, 5.132, 5.793], [0.911, 1.338, 6.058], [9.968, 1.146, 5.288], [8.218, 10.27, 11.503], [7.195, 5.541, 9.194], [4.015, 5.354, 6.17], [6.361, 6.863, 8.748], [9.177, 10.267, 5.722], [8.967, 7.824, 12.182], [5.549, 0.294, 11.651], [8.077, 5.046, 7.891], [1.352, 3.833, 12.559], [4.296, 0.981, 10.83], [4.513, 2.573, 11.088], [9.408, 6.964, 10.924], [3.317, 4.557, 10.026], [6.833, 6.282, 14.957], [4.492, 0.76, 9.235], [10.086, 7.715, 9.633], [1.938, 4.77, 9.226], [4.184, 5.686, 7.779], [1.959, 9.404, 10.987], [8.884, 2.545, 8.003], [4.571, 6.675, 5.382], [6.017, 2.934, 6.145], [1.333, 4.062, 6.386], [7.027, 0.856, 11.283], [1.852, 8.999, 9.42], [5.036, 8.156, 13.183], [2.314, 8.092, 11.874], [9.097, 10.41, 7.362], [8.891, 2.585, 12.751], [2.568, 8.235, 5.401], [2.94, 0.19, 11.245], [8.727, 3.839, 7.03], [0.477, 9.737, 11.586], [6.995, 1.244, 9.696], [7.56, 3.459, 5.941], [0.263, 4.464, 11.58], [10.188, 4.301, 6.393], [4.66, 0.691, 15.263], [1.618, 2.688, 5.552], [0.97, 7.788, 8.754], [1.694, 6.346, 8.906], [9.771, 0.26, 11.312], [4.386, 8.223, 7.478], [7.413, 2.118, 12.243], [6.209, 0.022, 7.397], [9.867, 0.812, 9.801], [0.701, 8.116, 7.219], [10.209, 9.089, 5.201], [0.691, 4.159, 10.069], [2.168, 4.21, 13.928], [6.171, 10.5, 5.767], [0.667, 1.459, 7.657], [8.247, 5.988, 10.349], [4.883, 5.106, 12.002], [4.249, 7.261, 10.078], [5.818, 1.536, 5.306], [7.659, 10.104, 5.191], [1.819, 3.884, 7.908], [4.148, 8.184, 5.856], [5.887, 1.155, 8.507], [1.2, 8.951, 5.915], [4.926, 4.071, 5.753], [9.696, 1.158, 8.247], [5.078, 9.391, 5.266], [9.283, 3.898, 11.898], [4.75, 4.151, 10.708], [1.77, 10.483, 5.927], [5.759, 2.565, 7.716], [6.549, 5.901, 17.956], [4.282, 2.589, 23.384], [0.282, 9.592, 21.796], [6.664, 4.384, 20.164], [6.588, 2.666, 18.114], [5.125, 9.659, 19.674], [6.948, 7.839, 22.282], [1.439, 5.986, 18.066], [4.285, 6.088, 23.383], [3.139, 0.84, 23.806], [6.199, 3.885, 15.506], [5.581, 7.837, 23.754], [1.058, 3.155, 17.888], [0.284, 6.091, 21.796], [5.533, 9.591, 21.798], [2.513, 5.826, 13.692], [0.329, 4.339, 23.751], [8.058, 2.589, 21.993], [8.061, 6.089, 21.991], [2.782, 4.429, 18.073], [6.692, 7.781, 20.048], [8.968, 4.149, 16.775], [4.12, 0.958, 19.731], [5.286, 6.163, 19.687], [10.089, 9.007, 14.645], [1.419, 1.077, 19.853], [8.389, 4.339, 23.804], [0.224, 6.026, 19.691], [5.53, 2.59, 21.797], [3.14, 7.84, 23.805], [1.12, 3.729, 15.132], [1.412, 7.654, 20.122], [0.279, 2.588, 21.793], [9.534, 2.588, 23.381], [3.138, 4.34, 23.809], [1.068, 8.736, 17.466], [5.58, 4.338, 23.753], [9.537, 9.588, 23.384], [6.705, 0.862, 20.111], [9.533, 6.088, 23.381], [0.332, 0.84, 23.753], [8.023, 4.317, 18.629], [1.697, 4.339, 22.28], [2.81, 9.59, 21.994], [2.487, 0.817, 18.177], [5.533, 6.088, 21.796], [6.41, 9.669, 18.114], [9.015, 6.467, 18.725], [1.526, 4.348, 20.128], [8.391, 0.841, 23.808], [4.284, 9.589, 23.383], [6.947, 0.839, 22.283], [8.349, 8.364, 16.422], [7.892, 8.1, 18.321], [8.155, 4.744, 15.065], [4.187, 4.264, 19.552], [2.808, 2.59, 21.995], [2.811, 6.088, 21.994], [5.322, 2.56, 19.692], [5.58, 0.841, 23.755], [1.697, 0.838, 22.279], [2.527, 7.806, 18.474], [3.517, 9.614, 18.165], [8.059, 9.59, 22.0], [1.699, 7.839, 22.28], [4.14, 7.881, 19.948], [8.39, 7.836, 23.808], [0.331, 7.84, 23.752], [6.946, 4.339, 22.28], [9.439, 6.13, 14.429], [10.112, 9.654, 16.518], [0.233, 2.736, 19.745], [7.76, 0.825, 18.164], [4.571, 2.677, 15.59], [1.032, 0.85, 16.653], [3.45, 3.221, 14.058], [8.927, 0.956, 16.433], [4.23, 9.21, 14.78], [9.468, 4.383, 20.0], [5.293, 5.929, 16.283], [0.157, 6.093, 11.652], [8.921, 2.985, 14.317], [3.947, 6.286, 18.082], [3.746, 4.584, 16.296], [9.968, 1.426, 12.422], [10.42, 2.572, 16.244], [6.098, 4.448, 9.793], [3.63, 2.38, 17.552], [4.812, 7.828, 16.059], [0.866, 7.536, 13.62], [9.054, 2.286, 18.778], [9.043, 9.717, 18.536], [2.419, 8.79, 14.573], [4.02, 6.906, 12.077], [8.164, 7.897, 14.228]]}, "structure_after_r2SCAN": {"cell_angstrom": [10.5, 10.5, 29.0], "elements": "Si O Si O O Si Si O Si O O O O Si O Si O O O O Si O Si O O Si Si Si O O O O Si O O Si O O O Si O O O Si O Si O O O O O O O Si Si O O O O O O O Si Si Si O Si O O Si O O O Hf O O O Hf Hf O Hf O O O O O O O O O O Hf O O O Hf O O O Hf O O O O O Hf O O O Hf O Hf O Hf Hf O Hf O O O O O Hf Hf O Hf Hf O O O Hf O Hf Hf O O Hf O O O Hf O Hf Hf Zr Zr O O O Zr O Zr O O O O O Zr O O O Y O O O Zr Y", "tags": "00001100011011111111101000011110101011010100110101001100111000000000110012211121221212212221111111212211222122122122121112221111221221122122211111111111111111111111111", "positions_angstrom": [[4.75, 7.036, 8.538], [2.42, 5.132, 5.793], [0.911, 1.338, 6.058], [9.968, 1.146, 5.288], [8.166, 10.317, 11.551], [7.174, 5.529, 9.178], [4.015, 5.354, 6.17], [6.361, 6.863, 8.748], [9.177, 10.267, 5.722], [8.913, 7.941, 12.018], [5.499, 0.34, 11.661], [8.077, 5.046, 7.891], [1.229, 3.897, 12.533], [4.258, 1.015, 10.806], [4.48, 2.602, 11.058], [9.36, 6.994, 10.842], [3.282, 4.59, 10.049], [6.756, 6.529, 14.725], [4.484, 0.764, 9.223], [10.051, 7.707, 9.552], [1.923, 4.785, 9.217], [4.184, 5.686, 7.779], [1.919, 9.449, 10.951], [8.884, 2.545, 8.003], [4.571, 6.675, 5.382], [6.017, 2.934, 6.145], [1.333, 4.062, 6.386], [6.978, 0.896, 11.293], [1.807, 9.044, 9.388], [4.944, 8.256, 13.058], [2.252, 8.112, 11.789], [9.097, 10.41, 7.362], [8.839, 2.654, 12.701], [2.568, 8.235, 5.401], [2.9, 0.23, 11.218], [8.727, 3.839, 7.03], [0.448, 9.782, 11.581], [6.981, 1.249, 9.703], [7.56, 3.459, 5.941], [0.18, 4.514, 11.515], [10.188, 4.301, 6.393], [4.618, 0.921, 15.066], [1.618, 2.688, 5.552], [0.97, 7.788, 8.754], [1.704, 6.361, 8.901], [9.724, 0.289, 11.326], [4.386, 8.223, 7.478], [7.351, 2.165, 12.244], [6.209, 0.022, 7.397], [9.823, 0.814, 9.806], [0.701, 8.116, 7.219], [10.209, 9.089, 5.201], [0.647, 4.192, 10.022], [2.06, 4.336, 13.875], [6.171, 10.5, 5.767], [0.667, 1.459, 7.657], [8.21, 5.98, 10.335], [4.884, 5.141, 11.989], [4.22, 7.269, 10.05], [5.818, 1.536, 5.306], [7.659, 10.104, 5.191], [1.819, 3.884, 7.908], [4.148, 8.184, 5.856], [5.887, 1.155, 8.507], [1.2, 8.951, 5.915], [4.926, 4.071, 5.753], [9.696, 1.158, 8.247], [5.078, 9.391, 5.266], [9.2, 3.919, 11.771], [4.727, 4.182, 10.704], [1.77, 10.483, 5.927], [5.759, 2.565, 7.716], [6.454, 6.246, 17.726], [4.172, 2.941, 23.134], [0.172, 9.944, 21.546], [6.571, 4.733, 19.913], [6.583, 3.011, 17.886], [4.997, 9.971, 19.438], [6.838, 8.191, 22.031], [1.334, 6.236, 17.823], [4.175, 6.439, 23.133], [3.029, 1.191, 23.556], [6.16, 4.137, 15.278], [5.471, 8.189, 23.504], [1.16, 3.313, 17.73], [0.174, 6.443, 21.545], [5.422, 9.943, 21.547], [2.442, 5.932, 13.574], [0.219, 4.69, 23.5], [7.948, 2.941, 21.742], [7.95, 6.441, 21.74], [2.726, 4.742, 17.832], [6.565, 8.134, 19.804], [8.886, 4.526, 16.552], [4.047, 1.278, 19.548], [5.171, 6.498, 19.449], [9.97, 9.242, 14.4], [1.346, 1.402, 19.705], [8.278, 4.691, 23.553], [0.128, 6.359, 19.442], [5.42, 2.942, 21.547], [3.03, 8.192, 23.555], [1.039, 3.939, 15.106], [1.307, 7.988, 19.839], [0.169, 2.94, 21.543], [9.424, 2.94, 23.13], [3.028, 4.692, 23.558], [0.9, 8.824, 17.105], [5.47, 4.69, 23.503], [9.427, 9.94, 23.134], [6.658, 1.242, 19.86], [9.423, 6.44, 23.131], [0.222, 1.192, 23.503], [7.924, 4.713, 18.367], [1.587, 4.691, 22.03], [2.7, 9.942, 21.743], [2.405, 1.227, 18.02], [5.423, 6.44, 21.546], [6.304, 10.023, 17.888], [8.897, 6.806, 18.526], [1.422, 4.691, 19.898], [8.281, 1.193, 23.558], [4.174, 9.941, 23.132], [6.837, 1.191, 22.032], [8.205, 8.646, 16.177], [7.759, 8.424, 18.076], [8.092, 4.988, 14.815], [4.103, 4.601, 19.329], [2.698, 2.942, 21.745], [2.701, 6.44, 21.744], [5.247, 2.89, 19.421], [5.47, 1.193, 23.505], [1.587, 1.19, 22.028], [2.41, 8.11, 18.183], [3.322, 9.962, 17.948], [7.949, 9.941, 21.75], [1.589, 8.191, 22.029], [4.022, 8.207, 19.69], [8.28, 8.188, 23.557], [0.221, 8.192, 23.502], [6.836, 4.691, 22.029], [9.366, 6.383, 14.242], [10.004, 9.886, 16.269], [0.174, 3.07, 19.516], [7.687, 1.136, 17.935], [4.564, 2.908, 15.423], [0.888, 1.057, 16.546], [3.34, 3.341, 13.95], [8.78, 1.187, 16.16], [4.14, 9.465, 14.562], [9.374, 4.674, 19.71], [5.223, 6.224, 16.036], [0.084, 6.138, 11.6], [8.896, 3.16, 14.229], [3.846, 6.597, 17.83], [3.713, 4.846, 16.068], [9.91, 1.479, 12.414], [10.243, 2.777, 16.195], [6.069, 4.448, 9.774], [3.717, 2.68, 17.42], [4.737, 8.127, 15.874], [0.765, 7.688, 13.526], [9.16, 2.576, 18.299], [8.946, 10.003, 18.295], [2.333, 9.008, 14.4], [3.945, 6.924, 12.043], [8.04, 8.162, 13.996]]}, "run_times": ["melt and quench of 2 cells with the learned potential PET-MAD, 64 runs (167 atoms): 2,131 to 6,857 s each on 4 vCPUs (AMD EPYC, Intel Xeon).", "r²SCAN relaxation, 127 runs (167 atoms): 118 to 1,053 s each on 16 vCPUs (AMD EPYC, Intel Xeon).", "HSE06 single point, 4 runs (167 atoms): 379 to 1,100 s each on 16 vCPUs (AMD EPYC)."]}